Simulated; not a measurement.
{"material": "amorphous SiO₂/largely crystalline HfO₂ with an oxide layer of 50% Ge and 50% Li, at 3.6×10¹⁴ cations/cm²", "family": "thinner and thicker dipole layers between amorphous silica and largely crystalline hafnia", "design": {"dopant": "Li", "codopant": "Ge", "share": 50, "cations": 4}, "added_cations_1e14_per_cm2": {"Ge": 1.81, "Li": 1.81}, "method": "Learned potentials made this structure. NEP89 quenched the two films, and PET-MAD relaxed them, and then, with every mass set to 25 u, melted the middle of the stack at 5000 K, held it at 3200 K for 4.5 ps, cooled it to 1400 K in 9 ps and then to 100 K, and relaxed it. r²SCAN at 500 eV (PAW, Γ point, dipole correction) then relaxed it for up to 12 steps, towards 0.12 eV/Å. Atoms tagged 0 stayed where the potentials put them, and those tagged 2 moved as one body. The undoped stacks' and crystalline oxides' values were calculated beforehand in the DFT code, with the same PAW files. A threshold shift is the vacuum step of a blank, which is the same stack with a layer of HfO₂, less this stack's. The blank's layer has as many cations as this one. What HSE06 adds to the blank is taken from a blank with eight. No cell was tested for whether bonds still join the silica to the hafnia.", "check_against_measurements": "At this dose the method failed its check. With La, Al and Y, mean shifts from the blank were 0.165 V off, where predicting no shift gives 0.166, though the three came out in the measured order. From the stack with no layer, which wasn't the check's zero, they were 0.05 V off. The measured values were interpolated or scaled from other doses, and the other elements and quantities are unchecked at this one. No measured shift was compared for Ge. No measured shift was compared for Li.", "limits": "There is no silicon channel, gate metal or fixed charge, and the layer was put at the interface by hand. The potentials have no explicit long-range electrostatics. PET-MAD's energies favour large dipoles more than r²SCAN's do, so it probably exaggerates differences between layers. The slab's free faces can set its gap. The melt's height is fixed by an assumed volume for each oxide, which the added thickness mostly repeats.", "note": "This is one small glass. Its step scatters from glass to glass by 0.6 to 1.2 V, depending on the layer, so only the mean of many is a prediction. A state's shares are as the DFT code divides it among the atoms, and another division would give other shares.", "zero_of_the_shifts": "The blank only adds HfO₂ to HfO₂, which should shift nothing, yet its vacuum step lies 0.21 ± 0.05 V from that of the stack with no layer, for an unknown cause. So the zero of these shifts is unsure by about that much, and those from the blank were mostly more negative than the measured ones.", "threshold_shift_of_all_cells_V": {"mean": -0.476, "standard_error": 0.076, "cells": 126, "mean_from_the_stack_with_no_layer": -0.257}, "r2SCAN": {"vacuum_step_hafnia_less_silica_eV": -1.44, "slab_gap_eV": 3.698, "highest_filled_state_shares": {"Si": 0.04, "O": 0.93, "Hf": 0.0, "Li": 0.03, "Ge": 0.0}, "lowest_empty_state_shares": {"Si": 0.01, "O": 0.43, "Hf": 0.52, "Li": 0.0, "Ge": 0.03}, "threshold_shift_V": 0.038, "largest_force_left_eV_per_angstrom": 0.117, "dopants": {"Ge": {"effective_coordination_number": 3.91, "oxygen_bond_angstrom": 1.759, "share_of_its_oxygens_on_Si": 0.5, "share_of_its_oxygens_on_Hf": 0.62}, "Li": {"effective_coordination_number": 2.78, "oxygen_bond_angstrom": 1.945, "share_of_its_oxygens_on_Si": 0.57, "share_of_its_oxygens_on_Hf": 0.57}}, "Si_O_Si_bridges": 43, "oxygens_on_one_Si": 10, "O_O_bonds": 0}, "structure_from_the_learned_potentials": {"cell_angstrom": [10.5, 10.5, 27.0], "elements": "Si O O Si Si Si Si O O Si Si O Si O O O O O O Si O O Si O O O O Si O Si O Si O O O O O O Si O O O Si O Si O Si Si O Si O Si Si O O Si O O O O O O O Si O Si O O O O O O O O O Hf Hf Hf O O O Hf O Hf O Hf O Hf Hf Hf O O O Hf O O Hf Hf O O Hf Hf O O O Hf O O Hf O O Hf O O O O O Hf Hf O O Hf O O Hf O O Hf Hf O O O O O O O O O O O Hf O O O O O Li O Li Ge O O Ge", "tags": "000110000011010101110110011001011111011101001111100011011110010010101010121212222212222122112112112121211122111211212122112212222111211211211122111111111", "positions_angstrom": [[0.76, 0.581, 5.746], [4.452, 4.374, 7.912], [8.65, 3.185, 6.635], [2.017, 3.497, 11.385], [9.588, 3.861, 10.406], [4.683, 7.5, 6.445], [5.706, 1.906, 5.838], [0.191, 9.733, 6.453], [2.17, 0.05, 5.094], [8.631, 1.666, 6.046], [5.931, 6.966, 10.444], [4.335, 7.108, 10.169], [9.533, 9.768, 7.595], [0.534, 7.003, 12.746], [4.379, 6.017, 5.833], [0.607, 3.245, 10.659], [1.183, 1.844, 6.671], [2.003, 0.225, 10.094], [9.152, 4.996, 11.381], [7.624, 2.014, 11.813], [5.341, 3.475, 5.574], [5.591, 10.051, 9.198], [5.737, 4.522, 12.703], [3.704, 10.429, 7.348], [3.813, 7.754, 7.801], [4.32, 10.378, 11.536], [4.333, 5.987, 16.042], [9.352, 4.511, 7.239], [2.787, 3.875, 5.935], [1.665, 5.926, 13.362], [4.206, 8.718, 5.455], [4.191, 2.593, 14.554], [10.274, 9.764, 9.062], [4.393, 3.722, 13.333], [8.469, 1.366, 13.083], [6.768, 0.698, 11.295], [7.197, 1.58, 5.296], [6.271, 8.452, 11.146], [3.158, 4.42, 8.941], [5.919, 5.653, 11.484], [8.646, 0.603, 7.288], [3.286, 4.116, 10.517], [1.56, 3.396, 6.883], [2.054, 3.38, 8.428], [3.103, 7.279, 9.141], [1.695, 4.554, 12.54], [0.373, 8.63, 13.074], [3.243, 0.934, 10.815], [1.897, 8.206, 9.651], [7.62, 7.162, 7.594], [9.89, 1.242, 5.053], [4.726, 0.668, 8.379], [5.793, 9.989, 10.82], [2.664, 2.044, 11.826], [8.622, 8.436, 7.591], [0.999, 9.48, 10.083], [6.935, 6.845, 9.132], [4.064, 1.568, 9.554], [5.918, 5.568, 14.03], [9.582, 4.357, 8.835], [0.354, 4.46, 6.604], [0.509, 9.321, 11.619], [4.675, 0.869, 5.119], [4.265, 4.461, 6.288], [8.589, 2.528, 10.636], [3.661, 10.243, 5.723], [2.434, 5.859, 8.824], [8.454, 5.859, 7.01], [1.231, 5.62, 14.832], [5.608, 1.663, 7.456], [6.729, 3.283, 12.364], [6.298, 7.531, 6.707], [5.407, 1.512, 14.458], [6.654, 1.664, 21.945], [2.174, 3.668, 16.453], [5.216, 1.662, 20.419], [6.297, 1.712, 16.419], [10.472, 5.158, 20.415], [6.328, 10.411, 20.132], [9.099, 5.157, 21.883], [3.802, 6.918, 19.94], [10.466, 1.662, 20.416], [9.378, 9.073, 13.61], [5.214, 8.664, 20.425], [3.8, 10.416, 19.937], [7.802, 10.411, 21.517], [9.061, 3.402, 19.932], [3.682, 6.769, 17.868], [7.804, 6.91, 21.517], [7.805, 3.407, 21.515], [2.354, 9.917, 16.775], [2.483, 5.177, 18.308], [3.843, 8.668, 21.897], [0.995, 5.292, 16.762], [7.721, 5.188, 17.906], [9.054, 6.912, 19.932], [3.84, 10.481, 17.854], [9.062, 0.027, 17.73], [1.402, 8.663, 21.944], [10.162, 5.172, 18.301], [2.552, 6.912, 21.522], [8.891, 3.406, 17.751], [6.337, 3.411, 20.124], [2.015, 7.222, 16.945], [6.769, 9.421, 13.871], [3.574, 3.466, 17.846], [1.088, 3.41, 20.124], [6.66, 5.158, 21.945], [1.239, 1.824, 16.416], [5.343, 10.363, 16.518], [7.857, 0.21, 15.696], [2.553, 3.41, 21.518], [5.06, 1.789, 18.183], [4.794, 8.303, 14.837], [1.081, 6.912, 20.131], [10.412, 0.126, 16.183], [1.079, 10.413, 20.131], [8.693, 7.035, 17.764], [2.549, 10.413, 21.521], [9.095, 8.662, 21.887], [3.185, 6.569, 13.27], [6.512, 8.886, 15.852], [3.844, 1.663, 21.893], [3.81, 3.409, 19.936], [6.271, 5.08, 16.476], [6.329, 6.913, 20.134], [1.408, 5.16, 21.944], [10.466, 8.663, 20.417], [5.22, 5.16, 20.42], [4.785, 3.307, 16.04], [10.243, 8.768, 18.228], [9.99, 7.014, 16.304], [9.051, 10.413, 19.93], [5.076, 5.089, 18.212], [7.759, 1.616, 17.879], [6.655, 8.661, 21.947], [2.542, 1.686, 17.95], [7.396, 3.437, 16.13], [1.402, 1.666, 21.946], [10.301, 1.689, 18.275], [0.834, 8.727, 16.268], [10.271, 3.37, 16.32], [3.848, 5.161, 21.889], [9.094, 1.657, 21.89], [1.342, 8.892, 14.312], [4.625, 8.566, 18.266], [4.88, 10.2, 13.782], [7.031, 6.93, 16.207], [9.288, 6.25, 12.484], [4.469, 6.672, 14.427], [7.738, 8.891, 17.591], [2.776, 1.865, 14.862], [8.221, 10.372, 13.936]]}, "structure_after_r2SCAN": {"cell_angstrom": [10.5, 10.5, 27.0], "elements": "Si O O Si Si Si Si O O Si Si O Si O O O O O O Si O O Si O O O O Si O Si O Si O O O O O O Si O O O Si O Si O Si Si O Si O Si Si O O Si O O O O O O O Si O Si O O O O O O O O O Hf Hf Hf O O O Hf O Hf O Hf O Hf Hf Hf O O O Hf O O Hf Hf O O Hf Hf O O O Hf O O Hf O O Hf O O O O O Hf Hf O O Hf O O Hf O O Hf Hf O O O O O O O O O O O Hf O O O O O Li O Li Ge O O Ge", "tags": "000110000011010101110110011001011111011101001111100011011110010010101010121212222212222122112112112121211122111211212122112212222111211211211122111111111", "positions_angstrom": [[0.76, 0.581, 5.746], [4.452, 4.374, 7.912], [8.65, 3.185, 6.635], [2.143, 3.55, 11.402], [9.687, 3.895, 10.398], [4.683, 7.5, 6.445], [5.706, 1.906, 5.838], [0.191, 9.733, 6.453], [2.17, 0.05, 5.094], [8.631, 1.666, 6.046], [5.982, 7.052, 10.409], [4.38, 7.177, 10.168], [9.533, 9.768, 7.595], [0.902, 7.117, 12.648], [4.379, 6.017, 5.833], [0.724, 3.345, 10.69], [1.183, 1.844, 6.671], [2.098, 0.254, 10.08], [9.256, 5.017, 11.393], [7.797, 2.038, 11.726], [5.341, 3.475, 5.574], [5.618, 10.07, 9.188], [6.03, 4.625, 12.586], [3.704, 10.429, 7.348], [3.813, 7.754, 7.801], [4.423, 10.452, 11.546], [4.743, 6.116, 15.874], [9.352, 4.511, 7.239], [2.787, 3.875, 5.935], [2.1, 6.1, 13.228], [4.206, 8.718, 5.455], [4.616, 2.751, 14.429], [10.314, 9.81, 9.036], [4.676, 3.884, 13.218], [8.748, 1.407, 12.922], [6.883, 0.748, 11.245], [7.197, 1.58, 5.296], [6.339, 8.515, 11.13], [3.171, 4.416, 8.935], [6.064, 5.714, 11.364], [8.646, 0.603, 7.288], [3.396, 4.101, 10.488], [1.56, 3.396, 6.883], [2.054, 3.38, 8.428], [3.13, 7.293, 9.154], [1.935, 4.665, 12.536], [0.666, 8.731, 13.005], [3.318, 0.977, 10.826], [1.925, 8.235, 9.634], [7.62, 7.162, 7.594], [9.89, 1.242, 5.053], [4.726, 0.668, 8.379], [5.874, 10.053, 10.802], [2.738, 2.079, 11.85], [8.622, 8.436, 7.591], [1.06, 9.539, 10.03], [6.969, 6.892, 9.108], [4.114, 1.603, 9.55], [6.306, 5.691, 13.886], [9.582, 4.357, 8.835], [0.354, 4.46, 6.604], [0.536, 9.415, 11.553], [4.675, 0.869, 5.119], [4.265, 4.461, 6.288], [8.746, 2.527, 10.534], [3.661, 10.243, 5.723], [2.455, 5.864, 8.884], [8.454, 5.859, 7.01], [1.834, 5.937, 14.753], [5.608, 1.663, 7.456], [6.978, 3.357, 12.259], [6.298, 7.531, 6.707], [5.864, 1.723, 14.269], [7.182, 1.927, 21.746], [2.631, 3.882, 16.312], [5.744, 1.926, 20.22], [6.779, 1.935, 16.235], [11.0, 5.421, 20.216], [6.857, 10.674, 19.933], [9.627, 5.42, 21.684], [4.331, 7.181, 19.741], [10.994, 1.925, 20.217], [9.722, 9.118, 13.704], [5.742, 8.927, 20.226], [4.329, 10.679, 19.738], [8.33, 10.674, 21.318], [9.589, 3.665, 19.733], [4.191, 7.027, 17.674], [8.332, 7.173, 21.318], [8.333, 3.67, 21.316], [2.763, 10.211, 16.627], [2.996, 5.437, 18.136], [4.371, 8.931, 21.698], [1.514, 5.544, 16.639], [8.21, 5.41, 17.703], [9.583, 7.175, 19.734], [4.29, 10.751, 17.667], [9.523, 0.252, 17.544], [1.93, 8.926, 21.745], [10.644, 5.432, 18.126], [3.08, 7.175, 21.323], [9.37, 3.65, 17.551], [6.866, 3.674, 19.925], [2.5, 7.519, 16.842], [7.095, 9.54, 13.796], [4.067, 3.714, 17.664], [1.616, 3.673, 19.925], [7.188, 5.422, 21.746], [1.695, 2.033, 16.302], [5.714, 10.643, 16.276], [8.252, 0.383, 15.569], [3.082, 3.673, 21.319], [5.567, 2.03, 18.004], [5.134, 8.438, 14.767], [1.609, 7.175, 19.932], [10.838, 0.358, 15.988], [1.607, 10.676, 19.932], [9.167, 7.254, 17.581], [3.078, 10.676, 21.322], [9.623, 8.925, 21.688], [3.63, 6.699, 13.035], [6.862, 9.072, 15.79], [4.373, 1.926, 21.694], [4.338, 3.672, 19.737], [6.742, 5.291, 16.273], [6.858, 7.176, 19.934], [1.936, 5.423, 21.745], [10.994, 8.926, 20.218], [5.749, 5.423, 20.221], [5.249, 3.495, 15.867], [10.732, 9.024, 18.028], [10.467, 7.238, 16.132], [9.579, 10.676, 19.731], [5.586, 5.341, 18.027], [8.253, 1.86, 17.691], [7.183, 8.924, 21.748], [3.041, 1.944, 17.818], [7.872, 3.659, 15.934], [1.93, 1.929, 21.747], [10.808, 1.922, 18.078], [1.293, 8.967, 16.092], [10.741, 3.619, 16.137], [4.376, 5.424, 21.69], [9.623, 1.92, 21.691], [1.763, 9.081, 14.109], [5.179, 8.817, 18.017], [5.181, 10.37, 13.79], [7.483, 7.14, 16.037], [9.691, 6.218, 12.498], [4.86, 6.818, 14.265], [8.196, 9.108, 17.456], [3.235, 2.0, 14.781], [8.567, 10.452, 13.836]]}, "run_times": ["melt and quench of 2 cells with the learned potential PET-MAD, 64 runs (153 atoms): 1,897 to 5,195 s each on 4 vCPUs (AMD EPYC, Intel Xeon).", "r²SCAN relaxation, 127 runs (153 atoms): 91 to 842 s each on 16 vCPUs (AMD EPYC, Intel Xeon).", "HSE06 single point, 4 runs (153 atoms): 380 to 517 s each on 16 vCPUs (AMD EPYC)."]}